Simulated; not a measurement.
{"formula": "Mn7Al12", "space_group": "P-1", "property": "relaxed structure and formation energy", "method": {"name": "r²SCAN", "program": "dft", "known_error": "On magnetic metals in our tests, it missed measured formation enthalpies by 0.08 eV per atom and volumes by 2% on average. Its competing phases and elements may have used one too. Put on one zero, their energies agreed within 0.13 meV per atom in nine of ten, but about one magnetic run in fifty ended in another state."}, "notes": ["A learned potential took the relaxation's first steps, and DFT finished it. No distortion of lower symmetry was looked for, except any that an order of spins or orbitals brings, so the crystal may be unstable against one.", "The hull is built from a list of measured and predicted phases of these elements, in the same method. Most of those were relaxed by a learned potential and then loosely by DFT, which in a few left the potential's cell as it was.", "In our tests the cohesive energies of 22 transition metals missed by 0.4 eV per atom on average, and a compound carries its elements' errors in proportion.", "The states at the Fermi level are averaged over about 0.1 eV.", "A label such as Mn1 counts that element's sites, in the structure's order.", "The formation energy is relative to antiferromagnetic δ-Mn (lower in r²SCAN than its usual form) and fcc Al.", "Our list of phases has no other structure of this formula, so none was compared.", "A non-collinear magnetic order, of which none was calculated, may be lower.", "r²SCAN can give a metal moments that are too large, or that the real one lacks, and can choose the wrong order.", "r²SCAN's large moments on Mn made several metals' volumes over 5% too large in our tests."], "values": {"formation_energy_eV_per_atom": -0.223, "energy_above_hull_meV_per_atom": 57, "cohesive_energy_eV_per_atom": 3.68, "band_gap_eV": 0.0, "states_at_fermi_level_per_eV_per_atom": 0.47, "unenhanced_sommerfeld_coefficient_mJ_per_K2_per_mol_of_atoms": 1.1, "density_g_per_cm3": 4.26, "volume_Å3_per_atom": 14.53, "magnetic_order": "antiferromagnetic", "kind_of_order_is_decided_in_this_method": true, "net_moment_μB_per_formula_unit": 0.0, "dimensions_of_bonding": 3, "is_polar": false, "nearest_neighbours_Å": {"Mn–Al": 2.52}, "neighbours": {"Mn1": "10 Al (8 at 2.54 to 2.64 and 2 at 3.12 Å) and 2 Mn at 2.69 Å", "Mn2": "8 Al at 2.52 to 2.74 Å and 3 Mn (1 at 2.67, 1 at 2.71 and 1 at 2.75 Å)", "Mn3": "7 Al at 2.52 to 2.75 Å and 4 Mn at 2.64 to 2.76 Å", "Mn4": "8 Al at 2.55 to 2.70 Å and 2 Mn at 2.69 and 2.76 Å", "Al1": "5 Mn at 2.52 to 2.57 Å and 6 Al at 2.74 to 3.03 Å", "Al2": "5 Mn at 2.52 to 2.64 Å and 7 Al at 2.78 to 3.04 Å", "Al3": "4 Mn at 2.55 to 2.70 Å and 8 Al at 2.63 to 3.03 Å", "Al4 and Al5": "5 Mn at 2.52 to 2.75 Å and 7 Al at 2.79 to 3.05 Å", "Al6": "4 Mn (3 at 2.56 to 2.61 and 1 at 3.12 Å) and 8 Al at 2.78 to 3.05 Å"}, "lowest_mixture_of_other_formulas": [{"formula": "Mn3Al5", "space_group": "I4/mmm", "share_of_atoms": 0.954, "formation_energy_eV_per_atom": -0.283, "structure_is_from": "Alexandria"}, {"formula": "Mn3Al10", "space_group": "P6_3/mmc", "share_of_atoms": 0.046, "formation_energy_eV_per_atom": -0.214, "structure_is_from": "the Materials Project"}], "energy_above_that_mixture_meV_per_atom": 57}, "structure": {"cell": {"a": 4.931, "b": 6.551, "c": 8.937, "alpha": 87.98, "beta": 74.37, "gamma": 83.13}, "sites": [["Mn", "1a", 0, 0, 0], ["Mn", "2i", 0.1355, 0.1577, 0.4191], ["Mn", "2i", 0.1725, 0.4729, 0.5912], ["Mn", "2i", 0.2228, 0.3437, 0.8804], ["Al", "2i", -0.0061, 0.7028, 0.8262], ["Al", "2i", 0.0443, 0.1178, 0.7093], ["Al", "2i", 0.3128, 0.663, 0.0364], ["Al", "2i", 0.4036, 0.8133, 0.4693], ["Al", "2i", 0.407, 0.4504, 0.2969], ["Al", "2i", 0.483, 0.0187, 0.1627]], "relaxed_in": "r²SCAN", "before_relaxation": {"source": "a guess, made by putting other elements into another crystal's structure, and relaxing or resizing it with learned potentials", "space_group": "P-1", "cell": {"a": 4.917, "b": 6.516, "c": 8.876, "alpha": 87.6, "beta": 74.24, "gamma": 83.12}, "sites": [["Mn", "1a", 0, 0, 0], ["Mn", "2i", 0.1342, 0.1555, 0.4206], ["Mn", "2i", 0.1725, 0.4717, 0.5916], ["Mn", "2i", 0.2313, 0.3391, 0.8817], ["Al", "2i", 0.005, 0.7008, 0.8243], ["Al", "2i", 0.0586, 0.111, 0.7092], ["Al", "2i", 0.2994, 0.6571, 0.0442], ["Al", "2i", 0.4005, 0.8097, 0.4695], ["Al", "2i", 0.4061, 0.4489, 0.299], ["Al", "2i", 0.476, 0.0291, 0.1591]]}}, "notes_on_the_results": {"notes": ["The relaxed crystal is itself among the listed phases, one built by analogy with a form of Fe₇Al₁₂."]}, "run_times": {"relaxation_and_ground_state": ["The learned potential PET-OMat, first guess at the structure, which DFT may not use (19 atoms): 11 s on 4 vCPUs (AMD EPYC).", "r²SCAN single point, 58 runs: from 9 s (19 atoms, 45 k-points, spin-polarised) to 2.0 min (38 atoms, 240 k-points, spin-polarised) on 16 vCPUs (AMD EPYC), summing to 34 min.", "r²SCAN relaxation, 5 runs (spin-polarised): from 41 s (19 atoms, 168 k-points, 6 steps) to 2.3 min (38 atoms, 96 k-points, 7 steps) on 16 vCPUs (AMD EPYC), summing to 6.2 min.", "r²SCAN single point with band energies (38 atoms, 240 k-points, bands at 259 k-points, spin-polarised): 2.6 min on 16 vCPUs (AMD EPYC).", "Together these used 12 vCPU-hours."]}}